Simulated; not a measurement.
{"formula": "Rb2MnHCl6", "space_group": "I4/mmm", "property": "effective masses", "method": {"name": "r²SCAN+U+rVV10 without spin–orbit coupling or phonons, as the bare bands' conductivity masses, averaged over each edge's carriers at 300 K", "program": "The DFT code and BoltzTraP2 26.3.1", "known_error": "We have no test on magnets, whose masses depend strongly on the functional and the U."}, "notes": ["A carrier's mass is the harmonic mean over directions.", "The distance to the next band is the least at one k-point, among the states within 0.1 eV of the edge.", "The moments are held in their order, which a real crystal may have lost at 300 K. Another order, even of nearly the same energy, can halve or double a heavy mass.", "Values are capped at 50 mₑ. A heavier mass is only rough, and the interpolation's noise can make it far too light.", "These masses can depend strongly on the U, and with the same U two codes differed by a quarter in one of our tests. Real carriers in such a crystal may hop as small polarons, which are left out.", "The remaining notes are on the crystal's structure and ground state.", "In our tests on five chlorides and bromides, the gap in r²SCAN with a U was up to 1.5 eV too narrow.", "r²SCAN+U+rVV10 can choose the wrong magnetic order, or give one to a crystal that really has none."], "caution": "Some of these results are doubtful; see the notes after them.", "values": {"electron_mass_mₑ": 2.0, "electron_masses_by_direction_mₑ": {"in the ab plane": 1.3, "along c": "over 50"}, "electron_density_of_states_mass_mₑ": 3.1, "effective_density_of_conduction_states_at_300_K_per_cm3": 1.4e+20, "distance_to_the_next_conduction_band_of_its_spin_eV": 2.03, "hole_mass_mₑ": 0.97, "hole_masses_by_direction_mₑ": {"in the ab plane": 4.6, "along c": 0.38}, "hole_density_of_states_mass_mₑ": 2.6, "effective_density_of_valence_states_at_300_K_per_cm3": 1.1e+20, "distance_to_the_next_valence_band_of_its_spin_eV": 0.26}, "structure": {"cell": {"a": 7.52, "c": 8.665}, "sites": [["Rb", "4d", 0, 0.5, 0.25], ["Mn", "2a", 0, 0, 0], ["H", "2b", 0, 0, 0.5], ["Cl", "4e", 0, 0, 0.32], ["Cl", "8h", 0.2139, 0.2139, 0]], "relaxed_in": "r²SCAN+U+rVV10 (U = 1.7 eV on Mn)", "starting_structure": "a calculated one from the Alexandria database"}, "ground_state": {"method": "r²SCAN+U+rVV10", "program": "dft", "energy_above_hull_meV_per_atom": 28, "magnetic_order": "antiferromagnetic"}, "notes_on_the_results": {"notes": ["Electrons: 1.33 mₑ in the ab plane and 2200 along c, with a harmonic mean of 2.00. Their density-of-states mass, with all bands and valleys, is 3.15 mₑ. At the edge's own wavevector, the next band of its spin lies 2.13 eV higher. Among the states within 0.1 eV of the edge, that vertical distance falls to about 2.03 eV.", "The gap of these bands, 1.43 eV, is well under HSE06's, 2.43, but HSE06 can overstate the gaps of such compounds, so either may be the nearer.", "The magnetic cell is twice as large as the crystal's primitive cell. That folds the bands, so the next band can be the same one, brought from another wavevector."]}, "run_times": {"this_property": ["r²SCAN+U+rVV10 single point with band energies, 7 runs (20 atoms, 96 k-points, spin-polarised): from 16 s (bands at 20 k-points) to 2.2 min (bands at 320 k-points) on 16 vCPUs (Intel Xeon), summing to 6.5 min.", "BoltzTraP2, band interpolation and Boltzmann transport (20 atoms, 12 bands, 612 irreducible k-points): 10 s on 4 vCPUs (Intel Xeon).", "Together these used 1.8 vCPU-hours."]}}